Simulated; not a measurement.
{"formula": "GdCuO2", "space_group": "P6_3/mmc", "property": "surface energy and band edges", "of": {"face": "(1 0 -1 0)", "termination": "CuO2, with 2 Gd at 1.04 Å beneath it as cut"}, "method": {"name": "r²SCAN on a slab, with HSE06 for the band edges that are marked so", "program": "dft", "known_error": "Magnets with a gap are untested, and on ten faces of other crystals ionisation energies were on average 0.8 eV too low in r²SCAN and 0.4 eV off in HSE06, and up to 1.7 and 1.1 too low."}, "notes": ["The slab was started in the crystal's magnetic order, and no other was tried at the face.", "The band edges are the crystal's own, and leave out the face's states in the gap.", "The moments are sizes, for each element's outermost atoms, however deep those lie. Each is within a sphere whose radius is about 0.4 of its atom's shortest bond, so a change in that bond at the face changes the value by that alone.", "The cut breaks 9.8 Gd–O (2.33 Å) bonds per nm², for the two new faces together.", "The slab's atoms weren't shaken in DFT, so any distortion that orders the orbitals at the face may have been missed. In our tests with a U on six faces whose ions have a choice of orbitals, shaking lowered two surface energies, by 12 and 23%.", "The slab is bare and stoichiometric. A learned potential (PET-OMat, with Tb for Gd) chose its cut and starting positions, from which r²SCAN relaxed it, with its middle held. A reconstruction may have been missed.", "The remaining notes are on the crystal's structure and ground state.", "r²SCAN binds monovalent Cu in oxides too weakly against divalent Cu and the metal, by about 0.1 eV for each Cu atom in our test against measurement. So it makes Cu₂O unstable against CuO and Cu, though the real one is stable.", "The gap in r²SCAN is typically 20 to 30% too narrow, by our tests.", "r²SCAN can choose the wrong magnetic order, or give one to a crystal that really has none."], "values": {"surface_energy_J_per_m2": 0.81, "ionisation_energy_eV": 5.15, "electron_affinity_eV": 2.19, "ionisation_energy_hse06_eV": 5.82, "electron_affinity_hse06_eV": 1.89, "gap_at_face_eV": 2.4, "filled_surface_states_above_valence_top_eV": 0.39, "empty_surface_states_below_conduction_bottom_eV": 0.17, "tensile_surface_stress_averaged_over_directions_N_per_m": 0.3, "outer_atoms_move_out_from_slab_middle_A": {"O": -0.14, "Cu": -0.17}, "moment_within_spheres_of_topmost_atoms_μB": {"Gd": 6.81}, "their_moment_within_spheres_in_the_crystal_μB": {"Gd": 6.86}}, "structure": {"cell": {"a": 3.612, "c": 11.329}, "sites": [["Gd", "2a", 0, 0, 0], ["Cu", "2c", "1/3", "2/3", 0.25], ["O", "4f", "1/3", "2/3", 0.0908]], "relaxed_in": "r²SCAN", "starting_structure": "a calculated one from the Open Quantum Materials Database", "slab": {"atoms": 96, "thickness_A": 18.8, "surface_cell": {"a": 7.22, "b": 11.33, "gamma": 90.0}}}, "ground_state": {"method": "r²SCAN", "program": "dft", "energy_above_hull_meV_per_atom": 21, "magnetic_order": "antiferromagnetic"}, "run_times": {"this_property": ["The learned potential PET-OMat, first guess at the structure, which DFT may not use (32 atoms): 12 s on 4 vCPUs (AMD EPYC).", "The learned potential PET-OMat, screening and relaxations of candidate slabs, 5 runs: from 7 s (at most 96 atoms) to 6.9 min (at most 163 atoms, 4 faces) on 16 vCPUs, summing to 18 min.", "r²SCAN relaxation in a fixed cell, 5 runs (spin-polarised, cell with vacuum): from 85 s (64 atoms, 6 k-points, 5 steps) to 11 min (128 atoms, 3 k-points, 9 steps) on 16 vCPUs (AMD EPYC), summing to 22 min.", "r²SCAN relaxation in a fixed cell (192 atoms, 3 k-points, spin-polarised, cell with vacuum, 5 steps): 7.3 min on 32 vCPUs (AMD EPYC).", "r²SCAN single point, 12 runs (spin-polarised): from 23 s (32 atoms, 30 k-points) to 7.5 min (192 atoms, 3 k-points, cell with vacuum) on 16 vCPUs (AMD EPYC), summing to 21 min.", "r²SCAN single point with band energies, 2 runs (96 atoms, 6 k-points, spin-polarised, cell with vacuum): 4.2 min (bands at 14 k-points) and 4.6 min (bands at 17 k-points) on 16 vCPUs (AMD EPYC).", "r²SCAN single point with band energies (32 atoms, 18 k-points, bands at 1 k-point, spin-polarised): 44 s on 4 vCPUs (AMD EPYC).", "r²SCAN single point with band energies (192 atoms, 3 k-points, bands at 10 k-points, spin-polarised, cell with vacuum): 11 min on 32 vCPUs (AMD EPYC).", "HSE06 single point with band energies (32 atoms, 18 k-points, bands at 3 k-points, spin-polarised): 74 s on 32 vCPUs (AMD EPYC).", "HSE06 single point, 2 runs (64 atoms, spin-polarised, cell with vacuum): 51 min (2 k-points) and 99 min (4 k-points) on 32 vCPUs (AMD EPYC).", "HSE06 single point, out of memory (128 atoms, 2 k-points, spin-polarised, cell with vacuum): 29 s on 16 vCPUs (AMD EPYC).", "Together these used 109 vCPU-hours.", "These runs were for 3 cuts of its faces together."]}}